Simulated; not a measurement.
{"formula": "Mn6O7F5", "space_group": "P1", "property": "relaxed structure and formation energy", "method": {"name": "r²SCAN+U (U = 1.7 eV on Mn)", "program": "dft", "known_error": "On oxides and halides with a U in our tests, it missed measured formation enthalpies by 0.03 eV per atom and volumes by 1% on average. Its competing phases and elements may have used any of our builds. Put on one zero, their energies agreed within 0.13 meV per atom in nine of ten, but about one magnetic run in fifty ended in another state."}, "notes": ["A learned potential took the relaxation's first steps, and DFT finished it. No distortion of lower symmetry was looked for, except any that an order of spins or orbitals brings, so the crystal may be unstable against one.", "The hull is built from a list of measured and predicted phases of these elements, in the same method. Most of those were relaxed by a learned potential and then loosely by DFT, which in a few left the potential's cell as it was.", "The energies of the metals with a U, and of O₂, F₂ and Cl₂, each have a shift that is fitted to measured formation enthalpies.", "In our tests on fluorides of Cr and Co, the method favoured the metal's higher valence by about 0.2 eV per metal atom, which bears on the energy above the hull.", "A label such as Mn1 counts that element's sites, in the structure's order.", "The formation energy is relative to Mn's fitted energy, O₂'s fitted energy and F₂'s fitted energy.", "Its gap is called direct or indirect in the zone of the magnetic cell, which is twice as large as the crystal's primitive cell and folds its bands.", "In our tests on oxides, the gap in r²SCAN with a U missed measured ones by 0.5 eV on average, and was about as often too wide as too narrow.", "r²SCAN+U can choose the wrong magnetic order, or give one to a crystal that really has none."], "caution": "Some of these results are doubtful; see the notes after them.", "values": {"formation_energy_eV_per_atom": -2.251, "energy_above_hull_meV_per_atom": 51, "band_gap_eV": 0.11, "gap_is_direct": false, "least_direct_gap_eV": 0.51, "density_g_per_cm3": 4.67, "volume_Å3_per_atom": 10.59, "magnetic_order": "antiferromagnetic", "kind_of_order_is_decided_in_this_method": false, "net_moment_μB_per_formula_unit": 0.0, "dimensions_of_bonding": 3, "is_polar": true, "nearest_neighbours_Å": {"Mn–O": 1.83, "Mn–F": 1.93}, "neighbours": {"Mn1, Mn2 and Mn6": "3 O at 1.87 to 1.96 Å and 3 F at 1.93 to 2.18 Å [MnO₃F₃ octahedron, uneven bonds, angles 76 to 108°]", "Mn3": "4 O at 1.83 to 1.92 Å and 2 F at 1.96 and 1.98 Å [MnO₄F₂ octahedron, angles 78 to 103°]", "Mn4 and Mn5": "4 O at 1.88 to 2.00 Å and 2 F at 2.03 to 2.22 Å [MnO₄F₂ octahedron, uneven bonds, angles 72 to 106°]", "O1, O2, O3, O4, O5, O6 and O7": "3 Mn at 1.83 to 2.00 Å", "F1 and F5": "3 Mn at 1.93 to 2.13 Å", "F2 and F4": "3 Mn at 1.96 to 2.18 Å", "F3": "3 Mn (2 at 1.98 and 1 at 2.22 Å, the nearest two 137° apart)"}, "shortest_distances_of_other_pairs_Å": {"Mn–Mn": 2.94}, "lowest_mixture_of_other_formulas": [{"formula": "MnO2", "space_group": "P4_2/mnm", "share_of_atoms": 0.583, "formation_energy_eV_per_atom": -1.836, "structure_is_from": "the Materials Project"}, {"formula": "MnF2", "space_group": "P4_2/mnm", "share_of_atoms": 0.417, "formation_energy_eV_per_atom": -2.953, "structure_is_from": "the Materials Project"}], "energy_above_that_mixture_meV_per_atom": 51}, "structure": {"cell": {"a": 4.584, "b": 4.595, "c": 9.072, "alpha": 91.2, "beta": 90.35, "gamma": 93.6}, "sites": [["Mn", "1a", 0, 0, 0], ["Mn", "1a", 0.0143, 0.9887, 0.6501], ["Mn", "1a", 0.4796, 0.5203, 0.5031], ["Mn", "1a", 0.5072, 0.4966, 0.8282], ["Mn", "1a", 0.5322, 0.4659, 0.1527], ["Mn", "1a", 0.9782, 0.9592, 0.3267], ["O", "1a", 0.1868, 0.7972, 0.4918], ["O", "1a", 0.2967, 0.3163, 0.6586], ["O", "1a", 0.3264, 0.2856, 0.9925], ["O", "1a", 0.6777, 0.6661, 0.3313], ["O", "1a", 0.6837, 0.7064, 0.6559], ["O", "1a", 0.7138, 0.6884, 0.9857], ["O", "1a", 0.8197, 0.1609, 0.1678], ["F", "1a", 0.1917, 0.8102, 0.8351], ["F", "1a", 0.2183, 0.7593, 0.1654], ["F", "1a", 0.2806, 0.2849, 0.3423], ["F", "1a", 0.7627, 0.2173, 0.4938], ["F", "1a", 0.8228, 0.187, 0.8085]], "relaxed_in": "r²SCAN+U (U = 1.7 eV on Mn)", "before_relaxation": {"source": "a calculated one from the Materials Project", "space_group": "C2", "cell": {"a": 6.846, "b": 6.405, "c": 9.228, "beta": 90.43}, "sites": [["Mn", "2a", 0, 0, 0], ["Mn", "2b", 0, 0.4704, 0.5], ["Mn", "4c", 0.008, 0.9716, 0.6751], ["Mn", "4c", 0.0239, 0.4714, 0.1742], ["O", "2a", 0, 0.297, 0], ["O", "4c", 0.0129, 0.2757, 0.3339], ["O", "4c", 0.0138, 0.665, 0.3328], ["O", "4c", 0.1831, 0.9784, 0.8378], ["F", "2a", 0, 0.6831, 0], ["F", "4c", 0.1867, 0.9713, 0.4884], ["F", "4c", 0.2195, 0.9788, 0.1636]]}}, "notes_on_the_results": {"notes": ["The crystal's relaxation began in space group C2 with 18 atoms in the primitive cell, and didn't keep that symmetry.", "Through their 3 O and 3 F, Mn1, Mn2 and Mn6 each share edges with 2 Mn, and corners with 8 Mn (Mn–O/F–Mn 121 to 138°). Through their 4 O and 2 F, Mn3 to Mn5 each share edges with 2 Mn, and corners with 8 Mn (Mn–O/F–Mn 121 to 138°).", "Another structure of this formula, one from the Materials Project in space group Cm, lies 24 meV per atom below the crystal. That structure has a formation energy of −2.275 eV per atom and 11.0 Å³ per atom, and is listed with 18 atoms in its primitive cell. On its own mesh of k-points, that structure's gap is 1.6 eV in r²SCAN+U (a full calculation may find another magnetic order, and a gap that differs by about 1 eV).", "The magnetic order is undecided, since the order that was lowest in rougher runs has no final run on this structure.", "The pattern of the opposed spins is in doubt, since the order that was lowest in rougher runs seems to lack a change of structure by which the ground state gained.", "Occupations of the d shells' natural orbitals, out of 1 for each spin, with U = 1.7 eV on Mn: Mn6, majority 0.99 × 3, 0.96, 0.52 and minority 0.22, 0.12, 0.10, 0.06, 0.05; Mn4, majority 1.00, 0.99 × 2, 0.97, 0.45 and minority 0.25, 0.12, 0.09, 0.07 × 2; Mn1, majority 0.99 × 3, 0.98, 0.47 and minority 0.23, 0.11, 0.10, 0.07, 0.04; Mn2, majority 0.99 × 3, 0.96, 0.48 and minority 0.23, 0.12, 0.09, 0.06, 0.05. Other sites are left out.", "The electrons with a U may settle in several states, and this is the lowest that a search found in this cell."]}, "run_times": {"relaxation_and_ground_state": ["The learned potential PET-OMat, first guess at the structure, which DFT may not use (18 atoms): 7 s on 4 vCPUs (AMD EPYC).", "r²SCAN+U single point, 2 runs (18 atoms, 48 k-points, spin-polarised): 38 to 46 s each on 4 vCPUs (Intel Xeon).", "r²SCAN+U single point, 54 runs (spin-polarised): from 11 s (18 atoms, 50 k-points) to 7.1 min (36 atoms, 256 k-points) on 16 vCPUs (Intel Xeon), summing to 46 min.", "r²SCAN+U search for the lowest filling of the orbitals, 2 runs (18 atoms, spin-polarised, light settings): 48 s (16 k-points) and 2.4 min (18 k-points) on 4 vCPUs (Intel Xeon).", "r²SCAN+U search for the lowest filling of the orbitals (36 atoms, 12 k-points, spin-polarised, light settings): 33 s on 16 vCPUs (Intel Xeon).", "r²SCAN+U relaxation, 6 runs (spin-polarised): from 80 s (18 atoms, 192 k-points, 7 steps) to 11 min (36 atoms, 100 k-points, 18 steps) on 16 vCPUs (Intel Xeon), summing to 23 min.", "r²SCAN+U single point with band energies, 3 runs (36 atoms, 256 k-points, spin-polarised): from 4.1 min (bands at 15 k-points) to 6.5 min (bands at 194 k-points) on 16 vCPUs (Intel Xeon), summing to 15 min.", "Together these used 23 vCPU-hours."]}}